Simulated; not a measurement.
{"formula": "Tl3PmBi2S6", "space_group": "C2/m", "property": "effective masses", "method": {"name": "r²SCAN+rVV10 without spin–orbit coupling or phonons, as the bare bands' conductivity masses, averaged over each edge's carriers at 300 K", "program": "Our DFT code and BoltzTraP2 26.3.1", "known_error": "Without spin–orbit coupling, masses in compounds of Tl, Pb, Bi, Po or At can be far off, and in our tests on two lead chalcogenides were about four times the measured ones or more."}, "notes": ["A carrier's mass is the harmonic mean over directions.", "The distance to the next band is the least at one k-point, among the states within 0.1 eV of the edge.", "Spin–orbit coupling on its heavy atoms can change the masses markedly.", "Real 4f levels, which are left out, can lie within the gap, and then take the place of a band edge.", "Coordinates of k are in the reciprocal axes of the conventional cell.", "The remaining notes are on the crystal's structure and ground state.", "Pm is calculated as trivalent, with its 4f electrons held in the core, so their moment and levels are left out. Its PAW file is pslibrary's, regenerated with an added f projector that was set by agreement with VASP.", "Without spin–orbit coupling, the gap in r²SCAN+rVV10 of a compound of Pb, Bi or Po can be far wider than the real one, as it is in PbTe and Bi₂Te₃.", "With spin–orbit coupling a gap in r²SCAN+rVV10 is usually too narrow, so it needn't be nearer the real one than the gap without.", "The ground state's values with spin–orbit coupling are our DFT code's without it, plus the changes that VASP finds in r²SCAN, since our DFT code can't add it with our PAW files that hold 4f electrons in the core."], "caution": "The crystal's structure or ground state is in some doubt; see the notes after the results.", "structure": {"cell": {"a": 7.108, "b": 12.315, "c": 7.753, "beta": 107.81}, "sites": [["Tl", "2a", 0, 0, 0], ["Tl", "4g", 0, 0.3339, 0], ["Pm", "2d", 0, 0.5, 0.5], ["Bi", "4h", 0, 0.1666, 0.5], ["S", "4i", 0.2364, 0, 0.7086], ["S", "8j", 0.2366, 0.3336, 0.7103]], "relaxed_in": "r²SCAN+rVV10", "starting_structure": "a calculated one from the Alexandria database"}, "values": {"electron_mass_mₑ": 0.26, "electron_masses_by_direction_mₑ": {"at 7° from [10−1]": 0.17, "along b": 0.36, "at 12° from [101]": 0.38}, "electron_density_of_states_mass_mₑ": 0.28, "effective_density_of_conduction_states_at_300_K_per_cm3": 3.7e+18, "conduction_bottom_at": "zone-boundary point k = (0, 1, 0)", "distance_to_the_next_conduction_band_eV": 0.93, "hole_mass_mₑ": 0.95, "hole_masses_by_direction_mₑ": {"at 13° from c": 0.77, "at 13° from the normal to the bc plane": 1.0, "along b": 1.1}, "hole_density_of_states_mass_mₑ": 0.98, "effective_density_of_valence_states_at_300_K_per_cm3": 2.4e+19, "valence_top_at": "zone-boundary point k = (0, 0, 0.5)", "distance_to_the_next_valence_band_eV": 0.62}, "ground_state": {"method": "r²SCAN+rVV10", "program": "our DFT code", "energy_above_hull_meV_per_atom": 0, "magnetic_order_without_4f_moments": "none"}, "notes_on_the_results": {"notes": ["The remaining notes are on the crystal's structure and ground state.", "The ground state's band edges weren't searched for again with spin–orbit coupling, so its gap with that may be too wide."]}, "run_times": {"this_property": ["Our DFT code, r²SCAN+rVV10 single point with band energies, 6 runs (12 atoms, 30 k-points): from 6 s (bands at 55 k-points) to 24 s (bands at 320 k-points) on 16 vCPUs, summing to 99 s.", "BoltzTraP2, band interpolation and Boltzmann transport (12 atoms, 3 bands, 724 irreducible k-points): 20 s on 4 vCPUs (Intel Xeon).", "Together these used 28 vCPU-minutes."]}}